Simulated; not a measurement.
{"formula": "SrMgGa", "space_group": "P4/nmm", "property": "optical response and colour of a metal", "method": {"name": "r²SCAN", "program": "dft", "known_error": "In our tests on 21 metals, its reflectance near 633 nm missed the measured one by 4 percentage points in the median, but by 19 to 28 in copper, TiN and AuAl₂, and in an earlier test by 38 in VN."}, "notes": ["The spectrum is that of independent particles, without local fields or spin–orbit coupling. The free electrons' damping isn't calculated, but taken as 0.1 eV. The transitions between bands are smeared by 0.1 eV, and their lifetimes, which would smooth peaks and dips, are left out.", "A reflectance is a flat surface's at normal incidence, and the colour is that of its mirror reflection in daylight. They and ε are means over polarisations. The film is free-standing and has that mean ε, and the sunlight is AM1.5G. The sphere is far smaller than the wavelength, and a value for a range is a mean over photon energy. The dip is the lowest clear local minimum from 390 to 750 nm, and its place is only rough.", "The lowest plasmon is taken as the first energy at which ε₁ rises through zero with an ε₂ under 2, or under 5 if that zero is sharp. The strongest peak of energy loss can lie far higher. Over 8 eV ε₁ often grazes zero, so the plasmon can be many eV wide, and another zero could have counted. Its energy hasn't been tested against measurement."], "values": {"unscreened_plasma_energy_of_free_electrons_eV": 3.88, "least_unscreened_plasma_energy_over_polarisations_eV": 1.85, "polarisation_of_plasmon_and_onset": "across c", "lowest_plasmon_eV": 10.95, "interband_onset_eV": null, "reflectance_percent": {"450 nm": 45, "550 nm": 62, "633 nm": 61, "650 nm": 60}, "permittivity_at_633_nm": {"ε1": -5.0, "ε2": 25}, "dip_in_reflectance": {"wavelength_nm": 440, "reflectance_percent": 45}, "interband_ε2": {"0.5 eV": 31, "0.75 eV": 21, "1 eV": 14, "1.25 eV": 11, "1.5 eV": 16, "2 eV": 24, "3 eV": 9.9, "5 eV": 3.2}, "plasmonic_quality_−ε1/ε2_at_633_nm": 0.2, "colour_CIELAB": {"L*": 82, "a*": -5, "b*": 13, "C*": 14}, "sunlight_absorbed_by_an_opaque_piece_percent": 43, "daylight_through_a_10_nm_film_percent": 25, "width_of_hyperbolic_range_eV": 0.19, "absorption_of_a_small_sphere_in_water_um2_per_um3": {"400 to 700 nm": 22, "700 to 1350 nm": 6.9}, "mean_interband_ε2_from_800_to_2500_nm": 17}, "structure": {"origin_choice": 2, "cell": {"a": 4.641, "c": 7.723}, "sites": [["Sr", "2c", 0.25, 0.25, 0.3401], ["Mg", "2a", 0.75, 0.25, 0], ["Ga", "2c", 0.25, 0.25, 0.7849]], "relaxed_in": "r²SCAN", "starting_structure": "a calculated one from the Alexandria database"}, "ground_state": {"method": "r²SCAN", "program": "dft", "energy_above_hull_meV_per_atom": 0, "magnetic_order": "none"}, "notes_on_the_results": {"notes": ["The free electrons' plasma energy is 3.88 eV (4.6 across c and 1.8 along c). The plasmon is given for light polarised across c, where the crystal conducts best. That polarisation's ε₁ first rises through zero at 1.27 eV, but with an ε₂ of 8.5 that is too damped to count as a plasmon. The lowest zero that is sharp, or has little loss, is the plasmon at 10.95 eV.", "Up to 8 eV, the mean ε₂ of the transitions between bands has a local peak of 29 at 1.8 eV. For light polarised across c, the ε₂ of the transitions between bands is already over 1 at 0.3 eV, the lowest energy that is looked at, so no onset is given. A clear window, in which it stays under 1 just above the plasmon, is looked for only where the plasmon lies under 5 eV.", "At 633 nm, depending on the polarisation, it reflects 59% across c and 65% along c, a contrast of 7 points by the unrounded values.", "Between 0.5 and 5 eV, a small sphere of it in water absorbs with its most prominent peak at 1.20 eV, where its cross-section for each volume is 12 μm² per μm³ and ε is −3.6 + 7.8i for the polarisation that absorbs most. By 5 eV that cross-section has risen further, to 172. The sphere's plasmon needs ε₁ near −3.5 and a small ε₂.", "From 0.46 eV to 0.65 eV the crystal is hyperbolic: ε₁ is negative for one polarisation and positive for another, and in both larger in size than ε₂. The loss matters least at 0.54 eV, where ε is −63 + 47i across c and 24 + 21i along c. Its lower end is set by the positive ε₁, and just beyond it ε is 20 + 20i along c. Its upper end is set by the positive ε₁, and just beyond it ε is 25 + 25i along c."]}, "run_times": {"this_property": ["r²SCAN single point with independent-particle optics (6 atoms, 384 k-points, 192-point k-mesh for the optics, 90 bands, k·p interpolation between the k-points): 46 s on 4 vCPUs (AMD EPYC)."]}}